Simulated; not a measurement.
{"formula": "U3Co4Ge7", "space_group": "I4/mmm", "property": "Bader charges", "method": {"name": "r²SCAN, with Bader's analysis of the density", "program": "our DFT code", "known_error": "In our tests on over 100 crystals, our DFT code's and VASP's mean charges of an element differed by 0.01 e in the median, and by about 0.3 e at most, in perchlorates, where our DFT code's match a calculation with all the electrons."}, "notes": ["Sites are numbered by element in the order of the structure's list, and are given only where an element's atoms differ by 0.05 e or more.", "A Bader charge is not an oxidation state: in a salt it's usually smaller, and in an alloy it also counts how the atoms share the space.", "Our own script averages the atoms' charges, and gives any maximum of the density on a bond between two like atoms of a non-metal or metalloid to those atoms.", "Electrons between the atoms, as in an electride, count as an atom's unless the density has a maximum there.", "The values leave out spin–orbit coupling.", "The remaining notes are on the crystal's structure and ground state.", "r²SCAN puts the magnetic metals Cr, Fe and Co too low in energy beside many of their compounds, so one that has been made can seem unstable, most of all where that element is among its competing phases.", "A partly filled 5f shell has several states in r²SCAN, and a calculation can end in one that is up to 0.1 eV per atom above the lowest, with another gap and another ranking of the magnetic orders. In our tests, r²SCAN's volumes for metals with moments on uranium ran from 4% too small to 7% too large.", "DFT can miss strong correlation in the 5f bands of uranium, so the real states at the Fermi level may be quite different.", "r²SCAN can give a metal moments that are too large, or that the real one lacks, and can choose the wrong order."], "caution": "The crystal's structure or ground state is in some doubt; see the notes after the results.", "structure": {"cell": {"a": 4.161, "c": 27.113}, "sites": [["U", "2a", 0, 0, 0], ["U", "4e", 0, 0, 0.3267], ["Co", "4d", 0, 0.5, 0.25], ["Co", "4e", 0, 0, 0.1171], ["Ge", "2b", 0, 0, 0.5], ["Ge", "4e", 0, 0, 0.2035], ["Ge", "8g", 0, 0.5, 0.0821]], "relaxed_in": "r²SCAN", "starting_structure": "a calculated one from the Materials Project"}, "values": {"mean_charges_e": {"U": 1.5, "Co": -0.43, "Ge": -0.4}, "charges_of_unlike_sites_e": {"U1": 1.42, "U2": 1.54, "Co1": -0.36, "Co2": -0.49, "Ge1": -0.51, "Ge2": -0.55, "Ge3": -0.29}, "mean_basin_volumes_Å3": {"U": 19.9, "Co": 13.2, "Ge": 17.4}}, "ground_state": {"method": "r²SCAN", "program": "our DFT code", "energy_above_hull_meV_per_atom": 21, "magnetic_order": "ferrimagnetic"}, "notes_on_the_results": {"notes": ["The remaining notes are on the crystal's structure and ground state.", "The ground state's moments on uranium are the spins alone, without the orbital moments that spin–orbit coupling brings. The real moments on uranium, and their order, may be quite different, and in many such metals they vanish."]}, "run_times": {"this_property": ["Our DFT code, r²SCAN single point with Bader charges (14 atoms, 400 k-points, spin-polarised): 65 s on 16 vCPUs (AMD EPYC)."]}}